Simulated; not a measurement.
{"formula": "MnH2I2", "space_group": "C2/m", "property": "Bader charges", "method": {"name": "r²SCAN+U+rVV10 (U = 1.7 eV on Mn), with Bader's analysis of the density", "program": "our DFT code", "known_error": "In our tests on over 100 crystals, our DFT code's and VASP's mean charges of an element differed by 0.01 e in the median, and by about 0.3 e at most, in perchlorates, where our DFT code's match a calculation with all the electrons."}, "notes": ["A Bader charge is not an oxidation state: in a salt it's usually smaller, and in an alloy it also counts how the atoms share the space.", "Our own script averages the atoms' charges, and gives any maximum of the density on a bond between two like atoms of a non-metal or metalloid to those atoms.", "The values leave out spin–orbit coupling.", "The remaining notes are on the crystal's structure and ground state.", "In our tests on five chlorides and bromides, the gap in r²SCAN with a U was up to 1.5 eV too narrow.", "With spin–orbit coupling a gap in r²SCAN+U+rVV10 is usually too narrow, so it needn't be nearer the real one than the gap without.", "r²SCAN+U+rVV10 can choose the wrong magnetic order, or give one to a crystal that really has none."], "caution": "The crystal's structure or ground state is in some doubt; see the notes after the results.", "structure": {"cell": {"a": 7.171, "b": 4.147, "c": 8.98, "beta": 90.4}, "sites": [["Mn", "2a", 0, 0, 0], ["H", "4i", 0.0433, 0, 0.5231], ["I", "4i", 0.3319, 0, 0.8142]], "relaxed_in": "r²SCAN+U+rVV10 (U = 1.7 eV on Mn)", "starting_structure": "a calculated one from the Alexandria database"}, "values": {"mean_charges_e": {"Mn": 1.22, "H": -0.01, "I": -0.6}, "mean_basin_volumes_Å3": {"Mn": 13.5, "H": 9.9, "I": 45.2}}, "ground_state": {"method": "r²SCAN+U+rVV10", "program": "our DFT code", "energy_above_hull_meV_per_atom": 15, "magnetic_order": "ferromagnetic", "kind_of_order_is_decided_in_this_method": false}, "notes_on_the_results": {"notes": ["The basins leave out 7% of the cell, where the density is under 0.001 electrons per bohr³.", "The remaining notes are on the crystal's structure and ground state.", "The magnetic order is undecided, since the lowest states are too close to rank with confidence."]}, "run_times": {"this_property": ["Our DFT code, r²SCAN+U+rVV10 single point with Bader charges (5 atoms, 324 k-points, spin-polarised): 27 s on 16 vCPUs (Intel Xeon)."]}}